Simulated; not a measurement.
{"film": "amorphous In–Ga–Zn oxide (In:Ga:Zn = 1:1:2)", "defect": "two H in an oxygen vacancy", "method": "Plane-wave PAW DFT in VASP 6.6.1, with the potentials In_d, Ga_d_GW, Zn, O and H, at 450 eV, in a periodic amorphous cell of about 72 metal atoms, made self-consistent at the one k-point (¼, ¼, ¼). Each run begins with a rough one in PBEsol, which in a charged cell gives a BRMIX warning, as it starts from neutral atoms. Every run is a single point at a structure that r²SCAN relaxed in our DFT code, in a cell that a learned potential had quenched. A defect's structure is a minimum from a search about one site. It needn't be the lowest there, nor its charge the stable one. The cell has one defect for about 100 O, and a uniform background cancels any charge. Its O are matched to the perfect film's by the least movement, which also names any vacant site, and a distance from the defect is from the nearest of that site and its H. r²SCAN and LAK are meta-GGAs, and HSE06 is a screened hybrid. A shift is a core electron's binding energy, as XPS sees it, less its element's mean in the perfect cell. An initial-state shift has no hole, and is that of the depth of r²SCAN's 1s level, for the metals too. A shift with the hole comes from the cost in total energy of taking an electron from one atom's O 1s, In 3d, Ga 2p or Zn 2p shell and out of the cell, while the valence electrons relax, without spin, and the atoms and the other core electrons are held. That cost less the 1s level's depth is set against its mean over eight O, or two atoms of that metal, drawn at random from the perfect cell, and the difference is added to the initial-state shift. A defect's cell is aligned with the perfect one on the levels of the half of the atoms that lie furthest from the defect. The atoms described are any hydroxyl's O, the nearest metal to any H on metal and, where electrons are trapped, the nearby metal or pair of metals whose spheres gain most s electrons in r²SCAN. Beside an H, those must also match the metals that hold the electrons in our DFT code. If that leaves no O or no metal, the most changed one is added, which is that within 4 Å whose 1s level the defect moves most, up or down. In, Ga and Zn count as bonded to O within 2.65, 2.35 and 2.5 Å, and to H within 2.45, 2.2 and 2.25, and H to O within 1.3.", "film's_making": "The film is modelled by 8 cubic, periodic and stoichiometric cells of 162 atoms, with no surface and no hydrogen of their own. A learned potential cooled each from a melt, at 30 K/ps from 1,900 to 700 K, at no pressure. Most compositions were cooled more slowly, but those like this one then tend to crystallise. r²SCAN relaxed the cells to zero pressure, though a cube keeps a shear stress of about 1 GPa, and aged them: it put a vacancy (neutral, and +2) or a proton at each O, or a hydride beside each metal atom, relaxed, undid that and relaxed again, and kept any form that was over 0.04 eV lower with no O–O or metal–metal bond. A wider search can still find lower ones. A sputtered or ALD film isn't made so, and its structure may differ.", "known_errors": "An initial-state shift can have the wrong sign beside a defect: in our first 450 or so defects, r²SCAN's hole added 0.4 to 1.0 eV at a hydroxyl, and took 0.3 to 1.0 eV from a metal with trapped electrons, 0.2 ± 0.1 from a hydride's metal and 0.1 ± 0.2 from an O beside a vacancy. Beside a charged defect that was alone, with no free carriers, the shifts would be roughly 0.2 eV higher for each positive charge and lower for each negative one, which can be 100% of them, and that isn't added. The few drawn atoms leave the zero of the shifts with a hole unsure by about 0.04 eV, or 8% of a shift of 0.5 eV. In five defects' cells, a cutoff of 600 eV or four k-points moved r²SCAN's shifts by at most 0.01 eV, or 2% of their mean size. Between gases, such shifts were within about 5% of those of PySCF with all electrons, though each metal had only two or three gases. No larger cell was tried, and no second code has repeated a film.", "lab_check": "Against hydroxyls' measured O 1s shifts in eight crystalline hydroxides and oxyhydroxides, r²SCAN's were 14% (0.16 eV) off on average, mostly too small, which passes our bar of 25%. LAK's and HSE06's were 12% off. In amorphous InGaZnO₄, ZnGa₂O₄ and ZnAl₂O₄, seven separations of O 1s from a metal's line, less the same in that metal's own oxide, were 92% (0.23 eV) off in r²SCAN, which misses that bar, though the sources themselves scatter by 0.1 to 0.3 eV. The shifts of metal–metal bonds in GaSe and InSe had the right sign and were 33% too small, but are too few for a test. No shift at a vacancy or a hydride was checked.", "series": "XPS shifts: pairs of H in oxygen vacancies in amorphous In–Ga–Zn oxide (In:Ga:Zn = 1:1:2)", "cell": {"name": "cell 7, site 108", "atoms_with_no_defect": "In18 Ga18 Zn36 O90", "side_Å": 12.91, "film's_density_g/cm³": 5.67}, "charge": "0", "hydrogen_is": "two H on metals", "metals_about_the_vacant_site_in_the_perfect_film": "GaZn2", "atoms_within_4_Å_of_the_defect_or_described_below,_by_their_numbers_in_this_cell,_xyz_in_Å": "the vacant site: 1.26 0.58 -0.51; H 161: 0.00 0.00 0.00; H 162: 1.95 0.70 -1.15; Zn 58: -0.02 1.18 1.09; Ga 35: 1.40 -0.51 -2.07; Zn 67: -0.98 -1.57 -0.02; Zn 52: 1.43 2.47 -0.88; O 153: 0.32 -1.94 -1.67; O 106: -2.08 0.31 -1.76; O 110: -2.28 -0.72 1.39; O 84: 2.93 -1.33 -2.76; O 90: 0.49 0.31 -3.48; O 160: 0.21 0.17 2.79; O 143: 4.63 0.09 -0.54; O 85: 0.79 2.97 0.90; O 140: 0.10 -2.51 1.32; O 86: 3.04 3.32 -1.37; O 120: -0.14 2.69 -1.93; O 72: -1.80 2.08 1.00; Ga 21: 1.15 -1.42 2.40; In 5: 4.75 2.10 -1.49; O 101: 2.78 -0.90 1.86; In 13: -3.13 0.67 0.02; Ga 18: -0.93 1.31 -2.81; Zn 48: 3.90 -1.48 0.38; O 121: 4.20 1.71 -3.50; Ga 25: -1.54 -0.20 3.06; O 88: -2.64 -2.45 -0.84; Zn 43: 1.00 -3.62 0.00; In 11: 4.21 -0.30 -4.01; Zn 51: 3.48 0.63 2.66; Zn 53: -2.74 -1.44 -2.53; O 145: 2.91 -3.10 -0.36", "about_this_form": ["The perfect film here is a lower form of the cell, to which the search for this defect led, though the drawn atoms are the first form's."], "atoms": [{"line": "O 1s of atom 85", "is": "the most changed O within 4 Å", "neighbours_(and_how_many_O_each_metal_has)": "Zn at 1.92 Å (4 O), Zn at 1.96 Å (3 O), Zn at 1.98 Å (3 O), In at 2.20 Å (5 O)", "from_the_defect_Å": 2.82, "in_the_perfect_film": "Zn at 1.85 Å (3 O), Zn at 2.02 Å (4 O), Zn at 2.02 Å (4 O), In at 2.14 Å (5 O)", "moved_from_there_Å": 0.19, "initial-state_shift_in_r²SCAN_eV": 0.23, "of_which_the_change_from_the_perfect_film_eV": 0.3, "shift_with_the_hole_eV": {"r²SCAN": 0.16, "LAK": 0.14, "HSE06": 0.15}}, {"line": "Zn 2p of atom 58", "is": "the nearest metal to an H on metal", "neighbours": "O at 1.98, 1.99 and 2.00 Å; H at 1.60 Å; nearest metal Zn at 2.77 Å", "from_the_defect_Å": 1.6, "in_the_perfect_film": "O at 1.95, 1.96, 2.01 and 2.02 Å; nearest metal Zn at 2.64 Å", "moved_from_there_Å": 0.23, "initial-state_shift_in_r²SCAN_eV": 0.44, "of_which_the_change_from_the_perfect_film_eV": 0.4, "shift_with_the_hole_eV": {"r²SCAN": 0.07, "LAK": 0.03, "HSE06": 0.06}}, {"line": "Ga 2p of atom 35", "is": "the nearest metal to an H on metal", "neighbours": "O at 1.83, 1.86 and 1.88 Å; H at 1.61 Å; nearest metal Ga at 3.05 Å", "from_the_defect_Å": 1.61, "in_the_perfect_film": "O at 1.82, 1.83, 1.87 and 1.89 Å; nearest metal Ga at 3.00 Å", "moved_from_there_Å": 0.2, "initial-state_shift_in_r²SCAN_eV": 0.36, "of_which_the_change_from_the_perfect_film_eV": 0.47, "shift_with_the_hole_eV": {"r²SCAN": 0.12, "LAK": 0.13, "HSE06": 0.12}}], "other_atoms_within_4_Å": {"columns": "the atom (and its neighbours), its distance from the defect in Å, its initial-state shift in r²SCAN, and the change in that from the perfect film, in eV", "rows": ["Zn 67 (4 O and 1 H, was 4 O) 1.85 -0.12 -0.08", "Zn 52 (3 O and 1 H, was 4 O) 1.87 0.36 0.81", "O 153 (InGaZn2, was InGaZn) 2.58 -0.20 0.02", "O 106 (InGaZn) 2.74 0.14 -0.08", "O 110 (InGaZn2) 2.77 -0.26 -0.16", "O 84 (InGa2) 2.77 0.48 -0.03", "O 90 (Ga2Zn) 2.78 0.21 0.03", "O 160 (Ga2Zn) 2.80 0.15 -0.18", "O 143 (In2Zn) 2.81 -0.77 0.01", "O 140 (GaZn2) 2.84 -0.33 0.01", "O 86 (InGaZn) 2.85 -0.03 0.01", "O 120 (GaZn2) 2.90 -0.11 0.20", "O 72 (In2Zn2) 2.92 -0.17 -0.02", "Ga 21 (4 O) 3.01 -0.21 0.00", "In 5 (6 O) 3.15 -0.19 0.01", "O 101 (GaZn2) 3.17 -0.18 0.03", "In 13 (5 O) 3.20 0.10 0.00", "Ga 18 (4 O) 3.24 0.04 0.04", "Zn 48 (4 O) 3.30 -0.25 -0.01", "O 121 (In2Ga) 3.40 -0.09 0.02", "Ga 25 (4 O) 3.43 0.02 -0.07", "O 88 (GaZn3) 3.69 0.14 -0.03", "Zn 43 (5 O, was 4 O) 3.75 -0.33 -0.06", "In 11 (5 O) 3.78 0.25 -0.05", "Zn 51 (4 O) 3.87 -0.12 -0.05", "Zn 53 (4 O) 4.00 0.20 -0.01", "O 145 (GaZn2) 4.00 -0.01 -0.02"]}, "initial-state_shifts_in_r²SCAN_of_the_cell's_89_O": {"mean_change_from_the_perfect_film_of_the_16_within_4_Å_eV": 0.01, "greatest_eV": {"here": 0.66, "at_the_same_sites_in_the_perfect_film": 0.7}, "number_over_+0.8_eV": {"here": 0, "at_the_same_sites_in_the_perfect_film": 0}}, "mean_seconds_for_one_hole_on_16_vCPUs,_with_the_last_two_starting_from_r²SCAN's_orbitals": {"the start in PBEsol": 288, "r²SCAN": 422, "LAK": 457, "HSE06": 2523}, "run_times": ["r²SCAN ground state, with core levels and field gradients, in VASP, 2 runs (162 to 163 atoms): 701 to 973 s each on 16 vCPUs (AMD EPYC, Intel Xeon).", "single points with a core hole in r²SCAN, then LAK, then HSE06, in VASP, 3 runs (163 atoms): 3,281 to 4,274 s each on 16 vCPUs (AMD EPYC, Intel Xeon).", "LAK ground state, with core levels and field gradients, in VASP (163 atoms): 942 s on 16 vCPUs (AMD EPYC).", "HSE06 ground state, with core levels and field gradients, in VASP (163 atoms): 2,882 s on 16 vCPUs (AMD EPYC)."]}